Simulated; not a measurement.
{"formula": "NH4VO(PO4)·H2O", "space_group": "P2_1", "property": "effective masses", "method": {"name": "r²SCAN+U+rVV10 without spin–orbit coupling or phonons, as the bare bands' conductivity masses, averaged over each edge's carriers at 300 K", "program": "The DFT code and BoltzTraP2 26.3.1"}, "notes": ["A carrier's mass is the harmonic mean over directions.", "The distance to the next band is the least at one k-point, among the states within 0.1 eV of the edge.", "A density-of-states mass is that of one band with both spins which would hold as many carriers.", "The moments are held in their order, which a real crystal may have lost at 300 K. Another order, even of nearly the same energy, can halve or double a heavy mass.", "Values are capped at 50 mₑ. A heavier mass is only rough, and the interpolation's noise can make it far too light.", "These masses can depend strongly on the U, and with the same U two codes differed by a quarter in one of our tests. Real carriers in such a crystal may hop as small polarons, which are left out.", "Coordinates of k are in the reciprocal axes of the conventional cell.", "The remaining notes are on the crystal's structure and ground state.", "r²SCAN+U+rVV10 can choose the wrong magnetic order, or give one to a crystal that really has none.", "A U can give moments to a compound with one d electron that really has none, as it does the metal SrVO₃, and VO₂, whose ions really pair."], "caution": "Some of these results are doubtful; see the notes after them.", "structure": {"cell": {"a": 7.666, "b": 4.715, "c": 8.42, "beta": 117.31}, "sites": [["N", "2a", 0.1391, 0, -0.1332], ["H", "2a", 0.0676, 0.0411, 0.419], ["H", "2a", 0.0128, 0.9752, 0.7514], ["H", "2a", 0.1316, 0.18, -0.0665], ["H", "2a", 0.1573, 0.8212, -0.0542], ["H", "2a", 0.243, 0.9339, 0.3807], ["H", "2a", 0.2566, 0.0206, 0.8392], ["V", "2a", 0.3534, 0.4099, 0.5885], ["P", "2a", 0.3867, 0.4648, 0.2198], ["O", "2a", 0.1915, 0.5098, 0.0603], ["O", "2a", 0.1812, 0.1007, 0.4019], ["O", "2a", 0.155, 0.5457, 0.5769], ["O", "2a", 0.3923, 0.5987, 0.396], ["O", "2a", 0.4371, 0.1483, 0.2463], ["O", "2a", 0.4418, 0.133, 0.7852]], "relaxed_in": "r²SCAN+U+rVV10 (U = 1 eV on V)", "starting_structure": "a measured one from the Crystallography Open Database"}, "values": {"electron_mass_mₑ": 32, "electron_masses_by_direction_mₑ": {"along b": 18, "at 3° from a": 28, "at 3° from the normal to the ab plane": "over 50"}, "electron_density_of_states_mass_mₑ": 14, "effective_density_of_conduction_states_at_300_K_per_cm3": 1.3e+21, "conduction_bottom_at": "zone-boundary point k = (0.5, 0, −0.5)", "distance_to_the_next_conduction_band_of_its_spin_eV": 0.0, "distance_to_the_conduction_bottom_of_the_other_spin_eV": 0.73, "hole_mass_mₑ": 32, "hole_masses_by_direction_mₑ": {"along b": 13, "at 15° from c": "over 50", "at 15° from the normal to the bc plane": "over 50"}, "hole_density_of_states_mass_mₑ": 16, "effective_density_of_valence_states_at_300_K_per_cm3": 1.6e+21, "valence_top_at": "near k = (0.02, 0.27, −0.48)", "distance_to_the_next_valence_band_of_its_spin_eV": 0.0, "distance_to_the_valence_top_of_the_other_spin_eV": 1.42}, "ground_state": {"method": "r²SCAN+U+rVV10", "program": "dft", "energy_above_hull_meV_per_atom": 19, "magnetic_order": "ferromagnetic", "kind_of_order_is_decided_in_this_method": false}, "notes_on_the_results": {"notes": ["Electrons, whose edge lies at the zone-boundary point k = (0.5, 0, −0.5): 18.2 mₑ along b, 28.5 at 3° from a and 300 at 3° from the normal to the ab plane, with a harmonic mean of 32.1. Their density-of-states mass, that of one band with both spins which would hold as many carriers as all their valleys do, is 14.1 mₑ. At the edge's own wavevector, the next band of its spin lies 0.12 eV higher. Among the states within 0.1 eV of the edge, that vertical distance falls to zero. The other spin's edge lies about 0.73 eV higher.", "Holes, whose edge lies at a point near k = (0.02, 0.27, −0.48): 12.6 mₑ along b, 97 at 15° from c and 250 at 15° from the normal to the bc plane, with a harmonic mean of 32.0. Their density-of-states mass, that of one band with both spins which would hold as many carriers as all their valleys do, is 16.0 mₑ. At the edge's own wavevector, the next band of its spin lies 0.11 eV lower. Among the states within 0.1 eV of the edge, that vertical distance falls to zero. The other spin's edge lies about 1.42 eV lower.", "The gap of these bands, 2.30 eV, is well under HSE06's, 3.99, but HSE06 can overstate the gaps of such compounds, so either may be the nearer.", "A check of the slopes at some points suggests that the interpolation makes the holes about 9% too light.", "The remaining notes are on the crystal's structure and ground state.", "The crystal's relaxation moved far from the starting structure.", "Its cell's a ends 13% longer than in the measured structure from which it began, which is beyond the usual error.", "The magnetic order is undecided, since the lowest states are too close to rank with confidence."], "on_the_method": {"known_error": "We have no test on magnets or on bands as narrow as its electrons' and holes', whose masses depend strongly on the functional and the U, and whose real carriers often hop as small polarons."}}, "run_times": {"this_property": ["r²SCAN+U+rVV10 single point with band energies, 5 runs (30 atoms, 144 k-points, spin-polarised): from 23 s (bands at 2 k-points) to 1.8 min (bands at 320 k-points) on 16 vCPUs (AMD EPYC), summing to 5.7 min.", "BoltzTraP2, band interpolation and Boltzmann transport (30 atoms, 6 bands, 162 irreducible k-points): 4 s on 4 vCPUs (AMD EPYC).", "Together these used 91 vCPU-minutes."]}}